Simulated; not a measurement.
{"material": "amorphous Zn₀.₈B₀.₂O₁.₁ on Si", "family": "amorphous insulators on silicon, germanium and other cubic channels", "design": {"channel": "Si", "host": "Zn", "guest": "B", "share": 0.2, "nitrogen": 0}, "what": "one cell of amorphous Zn₀.₈B₀.₂O₁.₁", "formula": "Zn56B14O77", "method": "Quenched from the melt with the learned potential PET-MAD, which also gave the vibrations, and relaxed with its cell in r²SCAN (our DFT code). The gap with vibrations is from one snapshot, so its difference from the gap at rest is noisy. A gap is at Γ. It passes over one filled level for every 20 anions, and up to as many empty ones that are spread over fewer than ten atoms. The optical permittivity is from r²SCAN in VASP.", "check_against_measurements": {"summary": "This method failed its check, against internal photoemission from one group on 12 channels and photoemission from seven groups on silicon. Between channels, a change in the insulator's conduction edge over the channel's valence edge was 0.68 eV off (root mean square), where 0.5 was allowed and predicting no change gives 0.70. A change of insulator was 0.69 eV off for electrons, against 0.64, and 0.87 for holes, against 0.92. Without silica, both were about twice as far off as predicting no change. Against internal photoemission, the conduction edges of insulators other than silica lay 0.5 eV too low on silicon, on average, and 0.5 eV too high on germanium. Barriers for holes were 0.7 eV too high on average, and Al₂O₃'s and HfO₂'s on silicon 0.9 to 2.3 eV too high. Nine of the alloy channels weren't compared, SiGe among them. The channel's gap, which the barrier for electrons subtracts, is unchecked, as are the density, the permittivity and the bonds.", "properties": {}}, "caveats": ["By our own rule, a cell is partly crystallised if its cations' strongest Bragg peak is over half a perfect crystal's. Glassy ones have 0.15 to 0.4 of it, and some lie between.", "The hybrid's gaps of these glasses can miss those of real films by about 2 eV either way. Silica's is 9.9 eV against a measured 8.9 (Afanas'ev and Stesmans, 2000)."], "quench_ps": 15.0, "partly_crystallised": false, "density_g_cm3": 4.493, "optical_permittivity_zz": 3.312, "gap_ev": {"r2scan": 1.962, "hse06": 3.185, "dielectric_dependent_pbe0": 4.425, "dielectric_dependent_pbe0_with_vibrations": 4.267}, "cations": {"B": {"anions_around": 3.214, "median_bond_angstrom": 1.383}, "Zn": {"anions_around": 3.929, "median_bond_angstrom": 1.981}}, "largest_force_left_ev_angstrom": 0.049, "structure_from_learned_potential": {"lattice_angstrom": [[12.314, 0.0, 0.0], [0.0, 12.314, 0.0], [0.0, 0.0, 12.314]], "sites_fractional": [["Zn", 0.1332, 0.4681, 0.797], ["Zn", 0.0316, 0.653, 0.4868], ["O", 0.6034, 0.1566, 0.6547], ["O", 0.4426, 0.4835, 0.1907], ["O", 0.1157, 0.6467, 0.0538], ["O", 0.9377, 0.5463, 0.4323], ["O", 0.7889, 0.7305, 0.0082], ["O", 0.1583, 0.3958, 0.6614], ["Zn", 0.7725, 0.0658, 0.4169], ["O", 0.6579, 0.7072, 0.3778], ["O", 0.7205, 0.9187, 0.1522], ["Zn", 0.9107, 0.6648, 0.7635], ["O", 0.5121, 0.28, 0.3101], ["Zn", 0.8268, 0.8019, 0.1431], ["O", 0.0633, 0.1904, 0.9186], ["O", 0.093, 0.0972, 0.2326], ["O", 0.509, 0.0693, 0.2318], ["Zn", 0.1345, 0.732, 0.7326], ["Zn", 0.1404, 0.3326, 0.9845], ["B", 0.0046, 0.3689, 0.2034], ["Zn", 0.4712, 0.5279, 0.6001], ["O", 0.5842, 0.8687, 0.9181], ["Zn", 0.7112, 0.4229, 0.5643], ["O", 0.0462, 0.8224, 0.4637], ["B", 0.0795, 0.3269, 0.6219], ["O", 0.9144, 0.0188, 0.3605], ["O", 0.3363, 0.0666, 0.141], ["O", 0.2285, 0.1348, 0.9938], ["Zn", 0.13, 0.5329, 0.1837], ["Zn", 0.1924, 0.8989, 0.4906], ["Zn", 0.3954, 0.2095, 0.2148], ["B", 0.4183, 0.0002, 0.2095], ["Zn", 0.7731, 0.3175, 0.3184], ["O", 0.2835, 0.2302, 0.3333], ["Zn", 0.8122, 0.4152, 0.1172], ["Zn", 0.6001, 0.4817, 0.9248], ["O", 0.0086, 0.2704, 0.6848], ["O", 0.3506, 0.9757, 0.3112], ["O", 0.4424, 0.6626, 0.6742], ["O", 0.6401, 0.2472, 0.8221], ["Zn", 0.4121, 0.7943, 0.589], ["B", 0.7979, 0.6215, 0.9876], ["O", 0.7917, 0.3529, 0.4649], ["O", 0.7509, 0.1621, 0.2827], ["B", 0.3526, 0.4378, 0.143], ["O", 0.8674, 0.1329, 0.5343], ["Zn", 0.5653, 0.9267, 0.7658], ["Zn", 0.0369, 0.9802, 0.128], ["B", 0.3345, 0.0858, 0.0156], ["Zn", 0.2617, 0.6224, 0.003], ["O", 0.6205, 0.5192, 0.6258], ["Zn", 0.8717, 0.4163, 0.8936], ["O", 0.2511, 0.3693, 0.8847], ["O", 0.2848, 0.7858, 0.4812], ["Zn", 0.3881, 0.8273, 0.3524], ["B", 0.9898, 0.8289, 0.5629], ["O", 0.4265, 0.1522, 0.9942], ["Zn", 0.5315, 0.0315, 0.9672], ["B", 0.5926, 0.1586, 0.7639], ["Zn", 0.5882, 0.8458, 0.1402], ["O", 0.7264, 0.9597, 0.7191], ["Zn", 0.9047, 0.2835, 0.5407], ["O", 0.5972, 0.6273, 0.8654], ["Zn", 0.7769, 0.8421, 0.6153], ["Zn", 0.9319, 0.5849, 0.2831], ["O", 0.1776, 0.8913, 0.1233], ["Zn", 0.3643, 0.6895, 0.8054], ["O", 0.7244, 0.4174, 0.8361], ["O", 0.3461, 0.3296, 0.1206], ["Zn", 0.4067, 0.3009, 0.4314], ["O", 0.7417, 0.5453, 0.0447], ["O", 0.1533, 0.0519, 0.8271], ["O", 0.6298, 0.0364, 0.4577], ["Zn", 0.7298, 0.8049, 0.8772], ["Zn", 0.3205, 0.8587, 0.0574], ["Zn", 0.2158, 0.0061, 0.234], ["Zn", 0.157, 0.2429, 0.2442], ["B", 0.1538, 0.1209, 0.9138], ["O", 0.3499, 0.9808, 0.9571], ["O", 0.2814, 0.5536, 0.8506], ["Zn", 0.2291, 0.6636, 0.3762], ["Zn", 0.9207, 0.1348, 0.2508], ["O", 0.459, 0.9274, 0.6556], ["Zn", 0.6337, 0.652, 0.7089], ["O", 0.8707, 0.5855, 0.9103], ["Zn", 0.9935, 0.0474, 0.4983], ["Zn", 0.4337, 0.6392, 0.1968], ["Zn", 0.7915, 0.0061, 0.0252], ["Zn", 0.999, 0.1489, 0.7794], ["O", 0.7781, 0.7328, 0.7418], ["O", 0.9676, 0.8463, 0.1878], ["Zn", 0.9534, 0.2133, 0.0374], ["O", 0.259, 0.8074, 0.7592], ["O", 0.1669, 0.5625, 0.4772], ["Zn", 0.5653, 0.3759, 0.1964], ["Zn", 0.4392, 0.3027, 0.9826], ["B", 0.8037, 0.9955, 0.794], ["Zn", 0.6819, 0.247, 0.9889], ["O", 0.0615, 0.321, 0.5113], ["O", 0.9248, 0.9116, 0.5893], ["O", 0.9163, 0.0726, 0.0927], ["Zn", 0.1037, 0.7603, 0.1675], ["O", 0.6637, 0.0991, 0.0319], ["Zn", 0.7602, 0.1421, 0.6441], ["Zn", 0.0248, 0.5797, 0.9546], ["O", 0.3228, 0.7131, 0.2633], ["O", 0.2689, 0.5054, 0.1114], ["B", 0.3264, 0.4508, 0.8763], ["O", 0.0978, 0.3973, 0.2756], ["Zn", 0.5483, 0.1374, 0.3758], ["O", 0.4216, 0.148, 0.4884], ["O", 0.0272, 0.4261, 0.9084], ["O", 0.7993, 0.6777, 0.2538], ["Zn", 0.9408, 0.8681, 0.342], ["Zn", 0.6637, 0.0746, 0.19], ["O", 0.9235, 0.2983, 0.25], ["O", 0.0564, 0.6172, 0.7951], ["O", 0.3911, 0.4261, 0.5214], ["O", 0.8553, 0.0918, 0.7722], ["O", 0.8308, 0.3053, 0.0053], ["Zn", 0.5288, 0.7221, 0.9648], ["O", 0.5838, 0.3595, 0.0359], ["Zn", 0.28, 0.1098, 0.4382], ["O", 0.8213, 0.9381, 0.8878], ["O", 0.6506, 0.7622, 0.5684], ["Zn", 0.6769, 0.5913, 0.1865], ["Zn", 0.0565, 0.4459, 0.4184], ["O", 0.4333, 0.4333, 0.8934], ["O", 0.009, 0.7385, 0.629], ["O", 0.4982, 0.7768, 0.4513], ["Zn", 0.2492, 0.4596, 0.553], ["O", 0.764, 0.3077, 0.6818], ["O", 0.368, 0.731, 0.9709], ["O", 0.8324, 0.7832, 0.4156], ["O", 0.1511, 0.0409, 0.4947], ["O", 0.957, 0.474, 0.1651], ["O", 0.4446, 0.8991, 0.1558], ["O", 0.0881, 0.6528, 0.2816], ["B", 0.7655, 0.7238, 0.3553], ["O", 0.706, 0.4392, 0.2342], ["Zn", 0.5171, 0.0461, 0.5719], ["B", 0.7102, 0.3264, 0.7749], ["B", 0.6037, 0.7519, 0.4687], ["O", 0.0618, 0.3047, 0.1156], ["Zn", 0.268, 0.9451, 0.8267], ["O", 0.5463, 0.0777, 0.8186], ["O", 0.5645, 0.6901, 0.1294]]}, "structure_after_r2scan": {"lattice_angstrom": [[12.19, -0.043, -0.032], [-0.043, 12.279, -0.055], [-0.032, -0.055, 12.457]], "sites_fractional": [["Zn", 0.1334, 0.4661, 0.7959], ["Zn", 0.0229, 0.6502, 0.491], ["O", 0.6025, 0.1576, 0.6559], ["O", 0.4433, 0.4821, 0.1943], ["O", 0.1182, 0.6471, 0.0527], ["O", 0.9333, 0.5424, 0.4285], ["O", 0.7869, 0.7324, 0.0082], ["O", 0.1613, 0.3961, 0.6612], ["Zn", 0.7718, 0.0662, 0.4167], ["O", 0.6558, 0.7125, 0.3741], ["O", 0.7208, 0.919, 0.1513], ["Zn", 0.9075, 0.6635, 0.7635], ["O", 0.5146, 0.2793, 0.3097], ["Zn", 0.8266, 0.8011, 0.144], ["O", 0.0647, 0.1898, 0.9191], ["O", 0.0919, 0.0976, 0.2322], ["O", 0.5107, 0.0671, 0.2332], ["Zn", 0.1328, 0.7323, 0.7298], ["Zn", 0.1404, 0.334, 0.985], ["B", 0.0059, 0.3689, 0.2029], ["Zn", 0.4715, 0.5302, 0.5962], ["O", 0.5825, 0.8702, 0.9118], ["Zn", 0.7103, 0.4211, 0.5654], ["O", 0.0468, 0.8219, 0.4667], ["B", 0.0812, 0.3266, 0.6216], ["O", 0.9143, 0.0179, 0.3614], ["O", 0.3367, 0.0646, 0.1418], ["O", 0.2292, 0.1322, 0.996], ["Zn", 0.1316, 0.5332, 0.1818], ["Zn", 0.1936, 0.9015, 0.4944], ["Zn", 0.3973, 0.2087, 0.2139], ["B", 0.4181, 0.9985, 0.2106], ["Zn", 0.7752, 0.3187, 0.318], ["O", 0.2847, 0.23, 0.3309], ["Zn", 0.8121, 0.4148, 0.1153], ["Zn", 0.6005, 0.4815, 0.9268], ["O", 0.0114, 0.2684, 0.6838], ["O", 0.3496, 0.9762, 0.3112], ["O", 0.4477, 0.6646, 0.6759], ["O", 0.6396, 0.2489, 0.8216], ["Zn", 0.4133, 0.7944, 0.5891], ["B", 0.7969, 0.6231, 0.9876], ["O", 0.7867, 0.3481, 0.4656], ["O", 0.7514, 0.1615, 0.2838], ["B", 0.3534, 0.4367, 0.1437], ["O", 0.8665, 0.1318, 0.536], ["Zn", 0.5623, 0.929, 0.7634], ["Zn", 0.0361, 0.9786, 0.1264], ["B", 0.3358, 0.0843, 0.0184], ["Zn", 0.2644, 0.62, 0.001], ["O", 0.6212, 0.5186, 0.6274], ["Zn", 0.873, 0.4168, 0.8949], ["O", 0.2527, 0.366, 0.8854], ["O", 0.2835, 0.7862, 0.4834], ["Zn", 0.3853, 0.8285, 0.3543], ["B", 0.9883, 0.8291, 0.5631], ["O", 0.4291, 0.1514, 0.9999], ["Zn", 0.5324, 0.0296, 0.9641], ["B", 0.5902, 0.1603, 0.7637], ["Zn", 0.5878, 0.8439, 0.1526], ["O", 0.7254, 0.9608, 0.7204], ["Zn", 0.9032, 0.2829, 0.5405], ["O", 0.5979, 0.628, 0.8694], ["Zn", 0.7757, 0.8432, 0.6181], ["Zn", 0.9314, 0.5852, 0.2818], ["O", 0.1774, 0.8911, 0.1215], ["Zn", 0.3657, 0.6892, 0.805], ["O", 0.7254, 0.4195, 0.8364], ["O", 0.3453, 0.3281, 0.1211], ["Zn", 0.4078, 0.3039, 0.4279], ["O", 0.7418, 0.5458, 0.0441], ["O", 0.1562, 0.0522, 0.8271], ["O", 0.6285, 0.0353, 0.4586], ["Zn", 0.7285, 0.8047, 0.8771], ["Zn", 0.3206, 0.8579, 0.0557], ["Zn", 0.2144, 0.0057, 0.2335], ["Zn", 0.1582, 0.2437, 0.2416], ["B", 0.1554, 0.1201, 0.9147], ["O", 0.3522, 0.9797, 0.9583], ["O", 0.283, 0.5507, 0.8485], ["Zn", 0.223, 0.6657, 0.3792], ["Zn", 0.9213, 0.1325, 0.2517], ["O", 0.4539, 0.9306, 0.6551], ["Zn", 0.6304, 0.6498, 0.714], ["O", 0.8707, 0.5881, 0.9111], ["Zn", 0.9931, 0.0476, 0.4985], ["Zn", 0.431, 0.6383, 0.2006], ["Zn", 0.7908, 0.0036, 0.0233], ["Zn", 0.0032, 0.1483, 0.7784], ["O", 0.7749, 0.7325, 0.7423], ["O", 0.9687, 0.8455, 0.1892], ["Zn", 0.954, 0.2112, 0.0378], ["O", 0.2594, 0.8061, 0.7602], ["O", 0.1617, 0.5645, 0.4794], ["Zn", 0.5667, 0.3738, 0.1966], ["Zn", 0.4383, 0.3017, 0.9838], ["B", 0.8043, 0.9964, 0.7948], ["Zn", 0.6819, 0.2462, 0.9864], ["O", 0.0606, 0.3229, 0.5123], ["O", 0.9234, 0.9121, 0.5896], ["O", 0.9159, 0.0712, 0.0924], ["Zn", 0.1052, 0.7596, 0.1674], ["O", 0.6649, 0.0988, 0.0308], ["Zn", 0.7605, 0.1411, 0.646], ["Zn", 0.0268, 0.5842, 0.9508], ["O", 0.3199, 0.7111, 0.268], ["O", 0.2708, 0.5051, 0.1092], ["B", 0.328, 0.4485, 0.8763], ["O", 0.1005, 0.3982, 0.2749], ["Zn", 0.5485, 0.1363, 0.3759], ["O", 0.4226, 0.1514, 0.4867], ["O", 0.0294, 0.4285, 0.9081], ["O", 0.7978, 0.6768, 0.2525], ["Zn", 0.9439, 0.8672, 0.3423], ["Zn", 0.6645, 0.0767, 0.1871], ["O", 0.9249, 0.2975, 0.2493], ["O", 0.0546, 0.6169, 0.792], ["O", 0.3894, 0.4321, 0.5131], ["O", 0.8559, 0.0935, 0.7739], ["O", 0.8324, 0.3051, 0.0039], ["Zn", 0.5308, 0.7245, 0.9684], ["O", 0.585, 0.3586, 0.0379], ["Zn", 0.2794, 0.1117, 0.4357], ["O", 0.8233, 0.9379, 0.8863], ["O", 0.6524, 0.7638, 0.5645], ["Zn", 0.6751, 0.5897, 0.1841], ["Zn", 0.0549, 0.444, 0.4157], ["O", 0.4358, 0.4322, 0.8955], ["O", 0.0052, 0.7385, 0.6287], ["O", 0.4973, 0.7813, 0.4516], ["Zn", 0.2472, 0.4623, 0.5516], ["O", 0.7648, 0.3096, 0.683], ["O", 0.3687, 0.7308, 0.9684], ["O", 0.8368, 0.7781, 0.4141], ["O", 0.1517, 0.0434, 0.4968], ["O", 0.958, 0.4732, 0.1651], ["O", 0.4427, 0.8958, 0.1587], ["O", 0.087, 0.6525, 0.2794], ["B", 0.7656, 0.7235, 0.3531], ["O", 0.7085, 0.4394, 0.233], ["Zn", 0.5146, 0.0481, 0.5711], ["B", 0.7107, 0.3284, 0.775], ["B", 0.6042, 0.7561, 0.4665], ["O", 0.0635, 0.305, 0.1152], ["Zn", 0.2725, 0.9455, 0.826], ["O", 0.5412, 0.0808, 0.8177], ["O", 0.5617, 0.689, 0.1305]]}, "run_times": ["r²SCAN and HSE06 on the channel's crystal in our DFT code (8 atoms): 26 s on 16 vCPUs (Intel Xeon).", "melt, quench and vibrations of the glass with PET-MAD, 6 runs (147 atoms): 1,580 to 2,356 s each on 4 vCPUs (Intel Xeon).", "r²SCAN relaxation of the glass in our DFT code, 6 runs (147 atoms): 173 to 1,139 s each on 16 vCPUs (AMD EPYC, Intel Xeon).", "levels of the glass in our DFT code, once with HSE06 and twice with dielectric-dependent PBE0, 6 runs (147 atoms): 688 to 1,293 s each on 16 vCPUs (AMD EPYC, Intel Xeon).", "melt and quench of the insulator on the channel with PET-MAD, 10 runs (251 atoms): 679 to 1,970 s each on 16 vCPUs (AMD EPYC, Intel Xeon).", "r²SCAN relaxation of the stack in our DFT code, 10 runs (251 atoms): 156 to 364 s each on 16 vCPUs (AMD EPYC, Intel Xeon)."]}